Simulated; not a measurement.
{"formula": "LaMnSe3", "space_group": "Pnma", "property": "Bader charges", "method": {"name": "r²SCAN, with Bader's analysis of the density", "program": "our DFT code", "known_error": "In our tests on over 100 crystals, our DFT code's and VASP's mean charges of an element differed by 0.01 e in the median, and by about 0.3 e at most, in perchlorates, where our DFT code's match a calculation with all the electrons."}, "notes": ["Sites are numbered by element in the order of the structure's list, and are given only where an element's atoms differ by 0.05 e or more.", "A Bader charge is not an oxidation state: in a salt it's usually smaller, and in an alloy it also counts how the atoms share the space.", "Our own script averages the atoms' charges, and gives any maximum of the density on a bond between two like atoms of a non-metal or metalloid to those atoms.", "Electrons between the atoms, as in an electride, count as an atom's unless the density has a maximum there.", "The remaining notes are on the crystal's structure and ground state.", "Without a U, r²SCAN can turn an insulating sulfide or selenide with moments into a metal, as r²SCAN did GaV₄S₈ in our tests, though most such metals had no gap in HSE06 either.", "r²SCAN can give a metal moments that are too large, or that the real one lacks, and can choose the wrong order."], "values": {"mean_charges_e": {"La": 1.84, "Mn": 1.18, "Se": -1.01}, "charges_of_unlike_sites_e": {"Se1": -1.09, "Se2": -0.98, "Se3": -0.95}, "mean_basin_volumes_Å3": {"La": 21.1, "Mn": 11.5, "Se": 27.8}}, "structure": {"cell": {"a": 8.207, "b": 4.077, "c": 13.888}, "sites": [["La", "4c", 0.095, 0.25, 0.1712], ["Mn", "4c", 0.3411, 0.25, 0.946], ["Se", "4c", 0.1917, 0.25, 0.7863], ["Se", "4c", 0.3461, 0.25, 0.5055], ["Se", "4c", 0.4808, 0.25, 0.1105]], "relaxed_in": "r²SCAN", "starting_structure": "a calculated one from the Open Quantum Materials Database"}, "ground_state": {"method": "r²SCAN", "program": "our DFT code", "energy_above_hull_meV_per_atom": 42, "magnetic_order": "ferromagnetic"}, "run_times": {"this_property": ["Our DFT code, r²SCAN single point with Bader charges (20 atoms, 210 k-points, spin-polarised): 1.9 min on 16 vCPUs (AMD EPYC)."]}}